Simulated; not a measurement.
{"step": "a step that breaks Si4–H290, O155–H292 and Hf266–F291 and forms Si4–F291, Hf266–H292 and H290–H292, which the search gave in place of Si–H + HF → Si–F + H₂", "site": "a dangling bond on Si, backed by two Si and one O", "place": "0.5 Å into the Si from interface 4, the lower (001) face of Si under SiO₂", "stack": "HfO₂/SiO₂ on Si(001)", "model": "The clean cell has 289 atoms and is 10.9 × 10.9 Å in the plane. It repeats 16 Å of Si, 6 Å of amorphous SiO₂, 10 Å of amorphous HfO₂ and 6 Å of amorphous SiO₂, with no vacuum. The cell is a periodic stack of 16 Å of Si(001), at its own r²SCAN lattice in the plane, and 10 Å of amorphous HfO₂, of about 9.5 g/cm³, with 6 Å of amorphous SiO₂ between them on each side. The channel's two faces have 24 Si–O and 4 Si–H bonds, and 2 Si–Si between their own atoms. The film has just enough oxygen to close every shell. The learned potentials NEP89 and PET-MAD melted the film and cooled it over about 160 ps, with restraints that kept the faces' chosen bonds, the layers and a small dipole, and kept it from crystallising. It was chosen from several such quenches for a clean gap and a weak field in the channel, in r²SCAN. r²SCAN made and undid 24 defects in it, to let it settle, and relaxed its atoms and its period. A real interface has many local structures, and this is only one model.", "method": "Plane-wave PAW DFT in our DFT code, with waves that fade out about a cutoff of 510 eV and end at 561, the one k-point (¼, ¼, ¼) and 0.01 eV of Gaussian smearing. A model of springs sketched routes for this step, with its possible partners and the sides from which they meet. A learned potential followed those, and proposed 3 routes. The meta-GGA r²SCAN took a single point at each one's top, and relaxed the ends of each, with all atoms free in a fixed lattice. It ran a climbing-image nudged elastic band of five inner images on 2 of them, and the one with about the lowest top is given, with a preference for the named bonds and for low ends. That path dipped under an end, so it was run again from the dip. The screened hybrid HSE06 then relaxed that route's ends and band again. The values in the double range-separated hybrid HISS are single points on HSE06's structures. The values in r²SCAN+rVV10 and the GGA RPBE are single points on r²SCAN's structures. The periodic images of each stage's fitted dipole are removed by this study's own model of layered dielectrics. Every functional's start, top and end were solved with a search for lower electronic states. This is one step at one site of one model, and another mechanism can be lower. The energies have no vibrations, tunnelling or temperature.", "known_errors": "Against 10 measured activation energies of H₂'s reaction with dangling bonds and of the H's loss, with zero-point terms, HSE06 was 0.35 eV off on average (16% of their size). That missed our marks, but beat predicting no change between like cases. The others' mean misses were: HISS 0.36 eV (17%), r²SCAN 0.39 eV (18%). At the Si and Ge of a channel, its barriers counted from H₂ in the gas were on average 0.33 eV too low (21%), and its energies to free an H atom 0.48 eV too high (18%). Some of the measured barriers count from H₂ dissolved in the oxide, which could move that first error by 0.1 eV (6%) either way. Those are all in Si, SiGe, SiC or SiO₂, and no other material's, passivant's or step's energy was checked. In 162 cases drawn at random, a wider search from another seed found a top over 0.1 eV lower in r²SCAN for 11, by up to 1.05 eV (65% of its barrier). In 124 cases, VASP's r²SCAN barrier on the same structures differed by 0.01 eV on average (0.9%). A site alone was relaxed once from the clean stack's structure, with no search for lower forms. ", "notes": ["The path was begun for the named step, so a more direct one between these ends can be much lower.", "In HSE06 the step between the relaxed ends differs from its name, as O155–H292 also breaks and F291–H292 is parted at both ends.", "The two paths differ in whether O155–H292, Hf266–F291 and F291–H292 change, so some of the functionals' spread may come from that.", "HSE06's start relaxed to another structure than r²SCAN's, with an atom over 0.7 Å away, so their reaction energies and the barriers from there can't be compared."], "conventions": "The reaction energy is the end's less the start's. Each is this route's own local minimum, with the reactants or the products side by side, and their lowest form can lie well under it. Atoms keep their numbers in the clean stack, but for added ones and the site's own H, which follow those, and z runs across the layers. Each near atom is given in one periodic image, so a bond may cross the cell's edge. An IAO charge is an atom's charge in our DFT code's intrinsic atomic orbitals.", "bonds_in_HSE06": {"broken": ["Si4–H290", "O155–H292", "Hf266–F291"], "formed": ["Si4–F291", "Hf266–H292", "H290–H292"]}, "barrier_eV": {"HSE06": 3.09, "HISS": 3.32, "r²SCAN": 1.65, "r²SCAN+rVV10": 1.66, "RPBE": 1.54}, "reverse_barrier_eV": {"HSE06": 2.57, "HISS": 2.74, "r²SCAN": 2.63, "r²SCAN+rVV10": 2.62, "RPBE": 2.41}, "reaction_energy_eV": {"HSE06": 0.51, "HISS": 0.58, "r²SCAN": -0.97, "r²SCAN+rVV10": -0.96, "RPBE": -0.87}, "eV over the neutral passivated site alone and HF in the gas": {"start": {"HSE06": -1.81, "HISS": -1.96, "r²SCAN": -0.58, "r²SCAN+rVV10": -0.74, "RPBE": -0.17}, "top": {"HSE06": 1.28, "HISS": 1.36, "r²SCAN": 1.07, "r²SCAN+rVV10": 0.92, "RPBE": 1.37}, "end": {"HSE06": -1.3, "HISS": -1.38, "r²SCAN": -1.56, "r²SCAN+rVV10": -1.7, "RPBE": -1.05}}, "eV over the neutral passivated site alone and H₂ in the gas": {"start": {"HSE06": -0.64, "HISS": -0.74, "r²SCAN": 0.78, "r²SCAN+rVV10": 0.66, "RPBE": 0.95}, "top": {"HSE06": 2.45, "HISS": 2.58, "r²SCAN": 2.43, "r²SCAN+rVV10": 2.33, "RPBE": 2.49}, "end": {"HSE06": -0.12, "HISS": -0.17, "r²SCAN": -0.19, "r²SCAN+rVV10": -0.3, "RPBE": 0.08}}, "reaction_energy_between_the_separated_parts_eV": {"HSE06": -1.17, "HISS": -1.22, "r²SCAN": -1.36, "r²SCAN+rVV10": -1.4, "RPBE": -1.13}, "agreement_of_the_functionals": "The hybrids' path and the others' join different structures, so their values can't be compared.", "paths": {"HSE06": {"distance_along_it_angstrom": [0.0, 2.5, 5.68, 7.56, 10.76, 14.31, 15.36], "uncorrected_energy_eV": [0.0, 1.28, 3.08, 1.31, 0.94, 0.61, 0.51], "lengths_angstrom": {"Si4–H290": [1.48, 1.51, 1.66, 2.54, 3.71, 4.11, 4.35], "Si4–F291": [4.05, 4.05, 2.0, 1.6, 1.6, 1.6, 1.6], "O155–H292": [0.97, 2.86, 4.23, 5.51, 4.77, 2.56, 2.49], "Hf266–F291": [1.93, 2.38, 4.01, 4.41, 4.75, 4.82, 4.73], "Hf266–H292": [2.86, 3.03, 5.0, 6.2, 5.22, 2.68, 2.46], "H290–H292": [2.9, 1.86, 1.09, 0.75, 0.74, 0.75, 0.75], "F291–H292": [2.35, 0.94, 1.08, 2.13, 2.15, 2.32, 2.47]}}, "r²SCAN": {"distance_along_it_angstrom": [0.0, 1.93, 3.72, 6.32, 8.81, 11.2, 11.61], "uncorrected_energy_eV": [0.0, 0.3, 1.65, -0.51, -0.71, -0.95, -0.97], "lengths_angstrom": {"Si4–H290": [1.48, 1.51, 1.71, 3.15, 3.31, 4.27, 4.37], "Si4–F291": [3.21, 3.41, 2.02, 1.6, 1.6, 1.6, 1.6], "Hf266–H292": [2.85, 3.84, 4.52, 4.66, 3.43, 2.46, 2.45], "H290–H292": [2.94, 1.61, 0.96, 0.74, 0.74, 0.75, 0.75], "F291–H292": [0.97, 0.94, 1.22, 2.32, 2.71, 2.57, 2.48]}}}, "hydrogen's_vibrations_in_r²SCAN": {"moving_atoms_with_all_others_held": ["H290", "H292"], "harmonic_modes_per_cm": {"start": [657, 739, 801, 955, 2175, 3035], "top": ["871i", 237, 1010, 1100, 1681, 2057], "end": [269, 279, 347, 471, 761, 4249]}, "zero_point_energy_to_add_eV": {"barrier": {"H": -0.141, "D": -0.1}, "reverse_barrier": {"H": -0.018, "D": -0.013}, "reaction_energy": {"H": -0.123, "D": -0.087}}}, "rates": {"about": "Estimates as (kT/h) exp(−barrier/kT), with any zero-point term above, and with no entropy or tunnelling. They are for atoms that already lie as at that end, so the supply of a reactant isn't in them. A barrier under 0.15 eV has none, nor has a path with no top between its ends, or an end that is held or that lies over a dip. The isotope ratio is from the harmonic partition functions of the modes above. An error of 0.1 eV is a factor of 18 at 125 °C, and of 6 at 400 °C.", "forward at 125 °C": {"log10_per_second": {"HSE06": -24.4, "HISS": -27.3, "r²SCAN": -6.2, "r²SCAN+rVV10": -6.3, "RPBE": -4.8}, "rate_over_that_with_D_for_every_moving_H": 3.3}, "forward at 400 °C": {"log10_per_second": {"HSE06": -8.9, "HISS": -10.7, "r²SCAN": 1.8, "r²SCAN+rVV10": 1.8, "RPBE": 2.7}, "rate_over_that_with_D_for_every_moving_H": 2.2}, "reverse at 125 °C": {"log10_per_second": {"HSE06": -19.4, "HISS": -21.5, "r²SCAN": -20.1, "r²SCAN+rVV10": -20.0, "RPBE": -17.4}, "rate_over_that_with_D_for_every_moving_H": 2.0}, "reverse at 400 °C": {"log10_per_second": {"HSE06": -6.0, "HISS": -7.2, "r²SCAN": -6.4, "r²SCAN+rVV10": -6.3, "RPBE": -4.8}, "rate_over_that_with_D_for_every_moving_H": 1.9}}, "electrons_in_HSE06": {"gap of Si, eV": 1.13, "start": {"iao_charges": {"H290": -0.09, "F291": -0.52, "H292": 0.42, "Si4": 0.66}}, "top": {"iao_charges": {"H290": -0.19, "F291": -0.48, "H292": 0.38, "Si4": 0.88}}, "end": {"iao_charges": {"H290": 0.02, "F291": -0.54, "H292": 0.05, "Si4": 1.15}}}, "ends_in_HSE06": {"start": [{"atom": "H290", "bonds_angstrom": {"Si4": 1.485}}, {"atom": "F291", "bonds_angstrom": {"Hf266": 1.931}}, {"atom": "H292", "bonds_angstrom": {"O155": 0.968}}, {"atom": "Si4", "bonds_angstrom": {"H290": 1.485, "O110": 1.663, "Si10": 2.342, "Si15": 2.351}, "bond_angles_degrees": [105.9, 106.4, 106.4, 111.4, 113.0, 113.1]}], "end": [{"atom": "H290", "bonds_angstrom": {"H292": 0.755}}, {"atom": "F291", "bonds_angstrom": {"Si4": 1.6}}, {"atom": "H292", "bonds_angstrom": {"H290": 0.755, "Hf266": 2.457}, "bond_angles_degrees": [83.8]}, {"atom": "Si4", "bonds_angstrom": {"F291": 1.6, "O110": 1.619, "Si10": 2.33, "Si15": 2.341}, "bond_angles_degrees": [104.7, 104.9, 106.5, 111.2, 112.5, 116.0]}]}, "near_atoms_in_HSE06_angstrom": {"start": {"H292": [-2.41, -1.97, -1.3], "F291": [-1.07, -0.71, -2.76], "H290": [-0.4, -0.39, 0.08], "Si4": [-1.05, -0.97, 1.28], "O115": [2.0, 1.75, -0.01], "O152": [0.05, 2.54, -1.54], "O110": [-2.14, -2.09, 0.73], "Si185": [1.66, 2.21, -1.51], "Si15": [0.5, -2.13, 2.62], "O199": [2.14, 1.05, -2.52], "Si10": [-2.3, 0.61, 2.49], "O155": [-2.86, -2.41, -2.03], "Si3": [-3.14, -3.29, 1.3], "Si211": [2.29, 1.23, -4.14], "O192": [0.44, -2.37, -4.44], "O134": [1.37, 0.04, -4.77], "Hf266": [-1.92, -1.79, -4.11], "O267": [-1.96, 2.12, -4.24], "O113": [-3.47, -4.14, -0.06], "O187": [-3.1, -0.04, -4.48], "Si203": [-3.9, -3.64, -1.53], "Si19": [-3.58, -0.78, 3.9], "Si224": [-3.48, 1.48, -4.11], "Si166": [1.64, -1.49, -5.19], "O145": [-1.42, -3.86, -4.04], "O180": [-5.37, -3.03, -1.3], "O157": [-3.78, -4.78, -2.62], "O219": [-1.66, -1.34, -6.1]}, "top, those over 0.1 Å from the start": {"H292": [0.0, 0.0, 0.0], "F291": [-0.62, -0.65, -0.6], "H290": [0.2, 0.27, 1.04], "Si4": [-0.97, -0.87, 1.35], "O110": [-2.07, -2.01, 0.92], "O155": [-2.77, -2.27, -2.26], "O192": [0.35, -2.31, -4.31], "Hf266": [-2.11, -1.94, -4.1], "O113": [-3.28, -3.99, -0.17], "O187": [-2.97, -0.06, -4.38], "Si203": [-3.73, -3.44, -1.63], "Si166": [1.55, -1.49, -5.13], "O145": [-1.43, -3.94, -4.12], "O180": [-5.24, -2.93, -1.33], "O157": [-3.73, -4.69, -2.65], "O219": [-1.75, -1.41, -6.17]}, "end, those over 0.1 Å from the start": {"H292": [-0.97, -0.55, -2.33], "F291": [-0.35, -0.32, 0.05], "H290": [-0.57, -0.3, -2.91], "Si4": [-1.02, -0.91, 1.38], "O110": [-2.08, -2.03, 0.89], "O155": [-2.77, -2.28, -2.21], "O192": [0.38, -2.33, -4.32], "Hf266": [-2.09, -1.91, -4.05], "O113": [-3.31, -4.01, -0.13], "O187": [-3.01, -0.05, -4.37], "Si203": [-3.74, -3.45, -1.6], "O180": [-5.24, -2.93, -1.31]}}, "other_routes_in_r²SCAN": ["Its top lies 0.01 eV under the given one's, and in it O134–H292 also breaks and F291–H292 doesn't change as named."], "run_times": ["r²SCAN relaxation in our DFT code (289 atoms): 156 s on 16 vCPUs (AMD EPYC).", "r²SCAN single point with a search for lower states in our DFT code, 5 runs (289 to 291 atoms): 184 to 492 s each on 32 vCPUs (AMD EPYC, Intel Xeon).", "sketches of the reaction's routes from a model of springs: 3 s on 2 vCPUs (AMD EPYC).", "searches for saddles and their ends with a learned potential, and not DFT (291 atoms): 63 s on one shared H100.", "r²SCAN single point in our DFT code, 3 runs (291 atoms): 70 to 111 s each on 16 vCPUs (AMD EPYC).", "r²SCAN relaxation of a reaction's end in our DFT code, 9 runs (289 to 291 atoms): 116 to 249 s each on 16 vCPUs (AMD EPYC).", "r²SCAN elastic band in our DFT code, 3 runs (291 atoms): 1,058 to 1,743 s each on 32 vCPUs (AMD EPYC).", "HSE06 relaxation in our DFT code (289 atoms): 481 s on 32 vCPUs (AMD EPYC).", "HSE06 single point with a search for lower states in our DFT code, 4 runs (289 to 291 atoms): 74 to 78 s each on one H100.", "HSE06 relaxation of a reaction's end in our DFT code, 2 runs (291 atoms): 26 to 48 s each on one H200.", "HSE06 elastic band in our DFT code (291 atoms): 366 s on one H100.", "HSE06 relaxation of a reaction's end in our DFT code (289 atoms): 23 s on one H100.", "HSE06 single point with a search for lower states in our DFT code (289 atoms): 75 s on one H200.", "HISS single point with a search for lower states in our DFT code, 4 runs (289 to 291 atoms): 88 to 116 s each on one H200.", "HISS single point with a search for lower states in our DFT code (291 atoms): 98 s on one H100.", "RPBE single point with a search for lower states in our DFT code, 5 runs (289 to 291 atoms): 78 to 114 s each on 32 vCPUs (AMD EPYC).", "r²SCAN+rVV10 single point with a search for lower states in our DFT code, 5 runs (289 to 291 atoms): 104 to 122 s each on 32 vCPUs (AMD EPYC).", "r²SCAN displacements of hydrogen in our DFT code, 3 runs (291 atoms): 447 to 506 s each on 16 vCPUs (AMD EPYC)."]}